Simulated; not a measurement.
{"formula": "La2InGa2", "space_group": "C2/m", "property": "relaxed structure and formation energy", "method": {"name": "r²SCAN", "program": "dft", "known_error": "On alloys and other crystals with few anions or none in our tests, it missed measured formation enthalpies by 0.05 eV per atom and volumes by 1.5% on average. Its competing phases and elements may have used any of our builds. Put on one zero, their energies agreed within 0.13 meV per atom in nine of ten, but about one magnetic run in fifty ended in another state."}, "notes": ["The hull is built from a list of measured and predicted phases of these elements, in the same method. Most of those were relaxed by a learned potential and then loosely by DFT, which in a few left the potential's cell as it was.", "The states at the Fermi level are averaged over about 0.1 eV.", "A label such as La1 counts that element's sites, in the structure's order.", "The formation energy is relative to double hcp La, tetragonal In and α-Ga.", "r²SCAN can give a metal moments that are too large, or that the real one lacks, and can choose the wrong order."], "caution": "Some of these results are doubtful; see the notes after them.", "structure": {"cell": {"a": 11.641, "b": 4.639, "c": 11.151, "beta": 118.26}, "sites": [["La", "4i", 0.0049, 0, 0.1809], ["La", "4i", 0.183, 0, 0.596], ["In", "4i", 0.2822, 0, 0.1479], ["Ga", "4i", 0.369, 0, 0.9399], ["Ga", "4i", 0.4804, 0, 0.6088]], "relaxed_in": "r²SCAN", "before_relaxation": {"source": "a calculated one from the Alexandria database", "space_group": "C2/m", "cell": {"a": 11.673, "b": 4.65, "c": 11.126, "beta": 117.88}, "sites": [["La", "4i", 0.0065, 0, 0.1795], ["La", "4i", 0.1822, 0, 0.5989], ["In", "4i", 0.286, 0, 0.1485], ["Ga", "4i", 0.3673, 0, 0.9352], ["Ga", "4i", 0.474, 0, 0.6072]]}}, "values": {"formation_energy_eV_per_atom": -0.695, "energy_above_hull_meV_per_atom": 61, "cohesive_energy_eV_per_atom": 3.88, "band_gap_eV": 0.0, "states_at_fermi_level_per_eV_per_atom": 0.37, "unenhanced_sommerfeld_coefficient_mJ_per_K2_per_mol_of_atoms": 0.87, "density_g_per_cm3": 6.66, "volume_Å3_per_atom": 26.52, "magnetic_order": "antiferromagnetic", "kind_of_order_is_decided_in_this_method": false, "net_moment_μB_per_formula_unit": 0.0, "dimensions_of_bonding": 3, "is_polar": false, "nearest_neighbours_Å": {"Ga–Ga": 2.67, "In–Ga": 2.79, "La–Ga": 3.18}, "neighbours": {"La1": "6 Ga (2 at 3.25, 2 at 3.33 and 2 at 3.35 Å), 4 In (2 at 3.37, 1 at 3.42 and 1 at 3.61 Å) and 5 La at 3.98 to 4.08 Å [1 more Ga at 3.90 Å]", "La2": "6 Ga (2 at 3.18, 2 at 3.36 and 2 at 3.40 Å), 2 In at 3.55 Å and 7 La at 3.76 to 4.08 Å", "In": "4 Ga (2 at 2.79, 1 at 2.81 and 1 at 2.94 Å) and 6 La at 3.37 to 3.61 Å", "Ga1": "1 Ga at 2.69 Å, 3 In (2 at 2.79 and 1 at 2.94 Å) and 5 La (2 at 3.33, 2 at 3.35 and 1 at 3.40 Å)", "Ga2": "1 Ga at 2.67 Å, 1 In at 2.81 Å (Ga–Ga–In 111°) and 7 La at 3.18 to 3.40 Å"}, "shortest_distances_of_other_pairs_Å": {"In–In": 3.8}, "lowest_mixture_of_other_formulas": [{"formula": "LaGa2", "space_group": "P6/mmm", "share_of_atoms": 0.6, "formation_energy_eV_per_atom": -0.819, "structure_is_from": "the Materials Project"}, {"formula": "LaIn", "space_group": "I4/mmm", "share_of_atoms": 0.4, "formation_energy_eV_per_atom": -0.66, "structure_is_from": "our own calculations"}], "energy_above_that_mixture_meV_per_atom": 61}, "notes_on_the_results": {"notes": ["DFT reaches this structure both by itself and after a learned potential has taken the relaxation's first steps. No distortion of lower symmetry was looked for, except any that an order of spins or orbitals brings, so the crystal may be unstable against one.", "Another structure of this formula, one from Alexandria in space group Cmmm, lies 37 meV per atom below the crystal. That structure has a formation energy of −0.732 eV per atom and 26.5 Å³ per atom, and is listed with 5 atoms in its primitive cell. On its own mesh of k-points, that structure's gap is zero in r²SCAN.", "The magnetic order is undecided, since the lowest states are too close to rank with confidence."]}, "run_times": {"relaxation_and_ground_state": ["The learned potential PET-MAD, first guess at the structure, which DFT may not use (10 atoms): 10 s on 4 vCPUs (Intel Xeon).", "r²SCAN single point, 3 runs (10 atoms): from 18 s (128 k-points, light settings) to 30 s (40 k-points, spin-polarised) on 4 vCPUs (Intel Xeon), summing to 76 s.", "r²SCAN single point, 20 runs (spin-polarised): from 11 s (10 atoms, 128 k-points, light settings) to 1.7 min (10 atoms, 512 k-points) on 16 vCPUs, summing to 12 min.", "r²SCAN relaxation, 2 runs (10 atoms, spin-polarised): 21 s (64 k-points, 5 steps) and 67 s (192 k-points, 6 steps) on 16 vCPUs (Intel Xeon).", "r²SCAN single point with band energies (20 atoms, 256 k-points, bands at 125 k-points, spin-polarised): 2.3 min on 16 vCPUs (Intel Xeon).", "Together these used 4.2 vCPU-hours."]}}